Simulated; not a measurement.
{"material": "amorphous SiO₂/largely crystalline HfO₂ with an oxide layer of 75% Ti and 25% Ho", "family": "dipole layers between amorphous silica and largely crystalline hafnia", "design": {"dopant": "Ho", "codopant": "Ti", "share": 75}, "added_cations_1e14_per_cm2": {"Ho": 1.81, "Ti": 5.44}, "method": "Learned potentials made this structure. NEP89 quenched the two films, and PET-MAD relaxed them, and then, with every mass set to 25 u, melted the middle of the stack at 5000 K, held it at 3200 K for 4.5 ps, cooled it to 1400 K in 9 ps and then to 100 K, and relaxed it. r²SCAN in our DFT code at 500 eV (PAW, Γ point, dipole correction) then relaxed it for up to 12 steps, towards 0.12 eV/Å. Atoms tagged 0 stayed where the potentials put them, and those tagged 2 moved as one body. The undoped stacks' and crystalline oxides' values were calculated beforehand in our DFT code, with the same PAW files. A threshold shift is the vacuum step of a blank, which is the same stack with a layer of HfO₂, less this stack's. The learned potential is poor for open 4f shells, so it melted Y in place of Ho, and only the DFT relaxation tells the two apart. There Ho is trivalent, with its 4f electrons held in the core, so their levels are left out of the gap.", "check_against_measurements": "This method missed its check: for six elements, differences between mean shifts were 0.32 V off, where 0.25 was allowed and predicting no change gives 0.44. That supports a large change's direction, and not its size. The other quantities are unchecked. No measured shift was compared for Ho. Measured with Ti alone, in other stacks: about +0.25 V for 1 nm of its oxide (Maeng et al., Applied Physics Letters 96, 082905, 2010).", "limits": "There is no silicon channel, gate metal or fixed charge, and the layer was put at the interface by hand. The potentials have no explicit long-range electrostatics. PET-MAD's energies favour large dipoles more than r²SCAN's do, so it probably exaggerates differences between layers. The slab's free faces can set its gap. The melt's height is fixed by an assumed volume for each oxide, which the added thickness mostly repeats.", "note": "This is one small glass. Its step scatters from glass to glass by 0.6 to 1.2 V, depending on the layer, so only the mean of many is a prediction. A state's shares are as our DFT code divides it among the atoms, and another division would give other shares.", "caution": "Some of these results are doubtful; see the notes after them.", "zero_of_the_shifts": "The blank only adds HfO₂ to HfO₂, which should shift nothing, yet its vacuum step lies 0.26 ± 0.05 V from that of the stack with no layer, for an unknown cause. So the zero of these shifts is unsure by about that much, and those from the blank were mostly more negative than the measured ones. This layer's mean shift is negative from the blank and positive from the stack with no layer, so the calculation doesn't show which way it moves a threshold.", "threshold_shift_of_all_cells_V": {"mean": -0.212, "standard_error": 0.063, "cells": 127, "mean_from_the_stack_with_no_layer": 0.057}, "r2SCAN": {"vacuum_step_hafnia_less_silica_eV": -1.456, "slab_gap_eV": 3.293, "highest_filled_state_shares": {"O": 0.95, "Si": 0.0, "Hf": 0.05, "Ti": 0.0, "Ho": 0.0}, "lowest_empty_state_shares": {"O": 0.23, "Si": 0.01, "Hf": 0.02, "Ti": 0.74, "Ho": 0.01}, "threshold_shift_V": 0.44, "largest_force_left_eV_per_angstrom": 0.299, "dopants": {"Ho": {"effective_coordination_number": 5.11, "oxygen_bond_angstrom": 2.239, "share_of_its_oxygens_on_Si": 0.45, "share_of_its_oxygens_on_Hf": 0.55}, "Ti": {"effective_coordination_number": 4.51, "oxygen_bond_angstrom": 1.881, "share_of_its_oxygens_on_Si": 0.29, "share_of_its_oxygens_on_Hf": 0.48}}, "Si_O_Si_bridges": 44, "oxygens_on_one_Si": 9, "O_O_bonds": 0}, "structure_from_the_learned_potentials": {"cell_angstrom": [10.5, 10.5, 29.0], "elements": "O Si O O O Si Si Si Si O O Si O O O O Si O O O O O O Si O Si O O O O O Si O O O O Si O O Si O O Si O Si Si O O O Si Si Si Si O Si Si O Si O O O Si Si O O O O O O O O O O Hf O O O Hf Hf Hf O O O Hf O O O O Hf Hf Hf Hf O Hf Hf O O O O O Hf Hf O O O Hf Hf Hf O O O O O O O Hf O O O O O O O Hf O O Hf Hf Hf O O Hf O O O O Hf O O O O O O Hf O O O O Ti Ti Ti Ti O O Ho O O O O O Ho O O O Ti Ti O", "tags": "10011101111111000001100011010111011110101011100001010001110100000111000122221112212121111111212211222121222122221112111221121212211122112211221211111111111111111111111", "positions_angstrom": [[2.78, 7.311, 12.123], [4.524, 10.298, 5.965], [1.972, 4.996, 6.511], [3.2, 0.096, 9.869], [1.443, 3.621, 9.971], [3.457, 1.401, 10.789], [3.104, 3.962, 7.081], [9.976, 5.685, 12.046], [5.686, 8.504, 11.407], [0.794, 8.339, 10.767], [8.673, 5.492, 12.979], [2.148, 9.151, 15.048], [1.411, 8.99, 13.554], [6.987, 2.407, 10.039], [4.598, 0.019, 7.603], [3.506, 0.895, 5.302], [0.924, 6.164, 6.976], [7.426, 4.479, 6.358], [9.435, 8.549, 8.675], [0.421, 4.35, 12.12], [7.315, 8.681, 11.383], [1.912, 10.171, 6.907], [0.801, 6.593, 8.545], [9.848, 1.529, 6.309], [8.594, 6.112, 16.072], [7.519, 4.282, 12.718], [3.828, 8.836, 5.741], [7.322, 0.809, 12.038], [4.62, 3.964, 6.414], [10.107, 1.99, 11.318], [3.482, 5.021, 11.101], [10.421, 7.506, 9.597], [3.237, 8.404, 8.26], [4.857, 1.192, 11.603], [6.822, 4.43, 14.3], [4.097, 5.422, 13.566], [1.331, 7.957, 12.284], [7.57, 10.186, 7.558], [6.093, 3.258, 12.373], [2.565, 8.672, 6.785], [9.424, 10.016, 12.424], [9.697, 3.078, 6.716], [6.298, 1.94, 11.431], [5.269, 6.953, 11.633], [3.931, 6.16, 12.174], [2.15, 1.126, 6.185], [9.974, 0.565, 7.622], [9.91, 5.659, 6.592], [6.497, 2.114, 6.945], [3.025, 4.012, 9.963], [7.138, 0.727, 6.375], [8.177, 10.045, 11.398], [8.919, 4.444, 7.064], [8.658, 4.427, 8.682], [4.135, 9.626, 8.888], [7.34, 3.972, 9.598], [5.235, 9.025, 9.912], [0.878, 2.958, 11.336], [6.092, 4.233, 8.56], [0.276, 6.848, 12.95], [2.488, 2.455, 7.081], [8.942, 10.105, 8.44], [6.124, 3.7, 7.017], [1.508, 7.546, 6.302], [8.492, 1.073, 5.53], [7.54, 4.676, 11.047], [8.612, 0.059, 9.939], [9.728, 6.384, 10.588], [3.309, 4.565, 8.546], [6.03, 0.002, 5.429], [0.724, 1.404, 5.452], [3.902, 2.657, 9.9], [3.547, 2.765, 21.88], [5.297, 3.882, 22.162], [0.05, 5.292, 21.68], [5.29, 5.252, 23.63], [3.663, 6.94, 18.08], [7.089, 0.138, 19.471], [6.954, 5.476, 19.598], [7.05, 1.298, 23.271], [7.048, 0.042, 21.689], [8.749, 1.387, 19.78], [1.796, 0.002, 23.643], [5.012, 3.028, 18.207], [7.044, 8.016, 21.872], [0.058, 1.626, 17.982], [1.897, 9.394, 19.99], [8.669, 6.621, 19.537], [8.971, 8.176, 18.269], [3.614, 0.268, 19.498], [0.005, 5.498, 19.502], [1.752, 2.864, 18.255], [3.535, 5.292, 21.68], [8.907, 2.798, 18.29], [8.801, 3.88, 22.164], [8.794, 5.255, 23.631], [7.593, 1.011, 17.507], [6.024, 1.627, 14.628], [8.802, 0.003, 23.641], [5.298, 0.003, 23.644], [5.295, 9.133, 22.171], [3.463, 5.572, 19.611], [3.544, 0.041, 21.687], [3.698, 9.322, 18.098], [0.05, 2.765, 21.882], [3.541, 6.544, 23.265], [1.798, 3.883, 22.168], [0.113, 0.315, 19.581], [0.049, 0.043, 21.683], [0.043, 8.017, 21.875], [5.301, 2.445, 23.691], [1.79, 7.696, 23.695], [5.288, 6.779, 19.977], [3.386, 4.221, 18.142], [7.043, 3.943, 18.231], [3.548, 1.296, 23.271], [8.818, 4.13, 20.014], [6.994, 9.056, 18.035], [5.204, 4.186, 19.983], [1.8, 2.445, 23.698], [5.295, 7.693, 23.693], [0.008, 4.126, 18.061], [6.401, 6.437, 17.771], [7.042, 6.546, 23.26], [5.499, 1.402, 19.456], [7.04, 5.291, 21.676], [1.876, 8.13, 18.262], [8.795, 9.133, 22.167], [0.049, 1.294, 23.271], [1.84, 1.417, 19.772], [1.692, 7.932, 16.012], [7.055, 5.007, 16.372], [7.051, 2.766, 21.877], [8.791, 7.695, 23.692], [5.342, 9.376, 20.007], [1.727, 6.702, 19.724], [1.793, 9.133, 22.168], [3.543, 8.016, 21.881], [3.733, 9.29, 14.894], [3.516, 1.672, 17.954], [1.794, 5.253, 23.642], [8.798, 2.446, 23.698], [8.803, 9.345, 19.977], [0.043, 6.547, 23.265], [5.145, 9.393, 12.652], [0.527, 1.782, 13.798], [1.726, 4.168, 20.016], [1.552, 10.479, 15.757], [4.977, 10.393, 14.184], [1.886, 1.6, 15.029], [9.561, 1.306, 12.968], [5.199, 7.969, 18.552], [8.456, 2.927, 13.209], [8.594, 0.845, 14.841], [4.649, 3.466, 14.291], [2.214, 1.973, 11.709], [0.143, 9.363, 18.202], [8.963, 8.823, 16.214], [8.349, 3.334, 16.266], [6.299, 9.661, 15.254], [10.163, 7.178, 15.356], [3.544, 1.428, 14.248], [0.088, 6.896, 17.808], [1.917, 2.943, 16.14], [7.632, 2.41, 14.864], [7.73, 10.174, 16.174], [5.344, 3.721, 16.327]]}, "structure_after_r2SCAN": {"cell_angstrom": [10.5, 10.5, 29.0], "elements": "O Si O O O Si Si Si Si O O Si O O O O Si O O O O O O Si O Si O O O O O Si O O O O Si O O Si O O Si O Si Si O O O Si Si Si Si O Si Si O Si O O O Si Si O O O O O O O O O O Hf O O O Hf Hf Hf O O O Hf O O O O Hf Hf Hf Hf O Hf Hf O O O O O Hf Hf O O O Hf Hf Hf O O O O O O O Hf O O O O O O O Hf O O Hf Hf Hf O O Hf O O O O Hf O O O O O O Hf O O O O Ti Ti Ti Ti O O Ho O O O O O Ho O O O Ti Ti O", "tags": "10011101111111000001100011010111011110101011100001010001110100000111000122221112212121111111212211222121222122221112111221121212211122112211221211111111111111111111111", "positions_angstrom": [[2.781, 7.215, 11.764], [4.524, 10.298, 5.965], [1.972, 4.996, 6.511], [3.198, 0.004, 9.912], [1.409, 3.612, 9.894], [3.402, 1.357, 10.761], [3.104, 3.962, 7.081], [10.067, 5.722, 11.998], [5.692, 8.422, 11.284], [0.787, 8.421, 10.647], [8.808, 5.493, 12.976], [2.236, 9.27, 14.782], [1.675, 9.105, 13.233], [6.985, 2.444, 10.046], [4.598, 0.019, 7.603], [3.506, 0.895, 5.302], [0.924, 6.164, 6.976], [7.426, 4.479, 6.358], [9.435, 8.549, 8.675], [0.529, 4.409, 12.064], [7.312, 8.674, 11.388], [1.912, 10.171, 6.907], [0.801, 6.593, 8.545], [9.848, 1.529, 6.309], [8.597, 6.44, 16.184], [7.5, 4.387, 12.695], [3.828, 8.836, 5.741], [7.255, 0.815, 11.994], [4.62, 3.964, 6.414], [9.927, 2.18, 11.211], [3.568, 4.818, 11.118], [10.419, 7.526, 9.556], [3.237, 8.404, 8.26], [4.813, 1.235, 11.593], [6.649, 4.927, 14.032], [3.938, 5.501, 13.529], [1.433, 7.994, 12.084], [7.57, 10.186, 7.558], [6.029, 3.345, 12.301], [2.565, 8.672, 6.785], [9.406, 10.144, 12.379], [9.697, 3.078, 6.716], [6.26, 1.992, 11.422], [5.297, 6.863, 11.531], [3.927, 6.102, 12.065], [2.15, 1.126, 6.185], [9.974, 0.565, 7.622], [9.91, 5.659, 6.592], [6.497, 2.114, 6.945], [3.004, 3.934, 9.922], [7.138, 0.727, 6.375], [8.146, 10.06, 11.383], [8.919, 4.444, 7.064], [8.658, 4.427, 8.682], [4.135, 9.626, 8.888], [7.343, 3.998, 9.599], [5.305, 8.97, 9.789], [0.812, 2.979, 11.262], [6.092, 4.233, 8.56], [0.39, 6.922, 12.845], [2.488, 2.455, 7.081], [8.942, 10.105, 8.44], [6.124, 3.7, 7.017], [1.508, 7.546, 6.302], [8.492, 1.073, 5.53], [7.554, 4.742, 11.032], [8.577, 0.066, 9.922], [9.741, 6.416, 10.564], [3.309, 4.565, 8.546], [6.03, 0.002, 5.429], [0.724, 1.404, 5.452], [3.825, 2.551, 9.789], [3.627, 2.786, 21.471], [5.377, 3.902, 21.753], [0.13, 5.312, 21.271], [5.371, 5.273, 23.222], [3.67, 6.952, 17.7], [7.18, 0.18, 19.102], [6.986, 5.598, 19.238], [7.13, 1.319, 22.862], [7.128, 0.062, 21.28], [8.772, 1.421, 19.247], [1.876, 0.023, 23.234], [5.183, 3.015, 17.871], [7.125, 8.036, 21.463], [0.138, 1.718, 17.586], [1.955, 9.435, 19.596], [8.742, 6.653, 19.13], [9.041, 8.165, 17.807], [3.683, 0.3, 19.103], [0.094, 5.546, 19.121], [1.877, 2.901, 17.853], [3.616, 5.313, 21.271], [9.016, 2.963, 17.855], [8.881, 3.901, 21.756], [8.874, 5.276, 23.223], [7.472, 1.323, 16.85], [5.969, 1.604, 14.308], [8.883, 0.023, 23.232], [5.378, 0.024, 23.236], [5.375, 9.154, 21.763], [3.523, 5.561, 19.216], [3.624, 0.062, 21.279], [3.742, 9.35, 17.714], [0.13, 2.786, 21.473], [3.621, 6.564, 22.856], [1.878, 3.903, 21.759], [0.162, 0.364, 19.159], [0.129, 0.064, 21.275], [0.124, 8.038, 21.466], [5.381, 2.466, 23.282], [1.87, 7.716, 23.286], [5.287, 6.809, 19.631], [3.576, 4.236, 17.719], [7.124, 4.122, 17.886], [3.629, 1.317, 22.862], [8.961, 4.147, 19.613], [7.205, 9.257, 17.541], [5.299, 4.212, 19.614], [1.88, 2.466, 23.289], [5.375, 7.714, 23.284], [0.151, 4.218, 17.646], [6.331, 6.593, 17.415], [7.122, 6.566, 22.852], [5.584, 1.421, 19.135], [7.12, 5.312, 21.267], [1.925, 8.169, 17.917], [8.876, 9.154, 21.759], [0.13, 1.315, 22.863], [1.914, 1.436, 19.354], [1.739, 8.025, 15.687], [7.119, 5.208, 15.998], [7.132, 2.787, 21.468], [8.871, 7.716, 23.283], [5.439, 9.381, 19.576], [1.807, 6.729, 19.385], [1.873, 9.154, 21.759], [3.623, 8.037, 21.472], [3.83, 9.454, 14.806], [3.642, 1.7, 17.587], [1.874, 5.274, 23.233], [8.879, 2.467, 23.289], [8.843, 9.367, 19.587], [0.124, 6.568, 22.856], [4.985, 9.329, 12.416], [0.433, 2.017, 13.609], [1.846, 4.186, 19.599], [1.562, 10.586, 15.438], [4.997, 10.457, 13.851], [1.886, 1.702, 14.688], [9.422, 1.471, 12.885], [5.163, 7.964, 18.165], [8.247, 2.99, 13.306], [8.614, 0.884, 14.658], [4.616, 3.525, 14.082], [2.093, 1.907, 11.588], [0.181, 9.398, 17.814], [9.147, 8.853, 15.737], [8.491, 3.666, 15.907], [6.456, 9.595, 14.732], [10.294, 7.073, 15.14], [3.511, 1.508, 13.917], [0.239, 6.93, 17.441], [2.088, 3.068, 15.776], [7.492, 2.273, 15.072], [7.777, 10.066, 15.78], [5.687, 3.533, 15.961]]}, "notes_on_the_results": {"known_limit": "Where our DFT code holds a lanthanide's 4f shell in the core, it uses pslibrary's PAW files with an added f projector. That projector was set by agreement with VASP, so a repeat in VASP isn't wholly independent. "}, "run_times": ["melt and quench of 2 cells with the learned potential PET-MAD, 64 runs (167 atoms): 1,998 to 6,622 s each on 4 vCPUs (AMD EPYC, Intel Xeon).", "r²SCAN relaxation in our DFT code, 128 runs (167 atoms): 124 to 1,223 s each on 16 vCPUs (AMD EPYC, Intel Xeon).", "HSE06 single point in our DFT code, 4 runs (167 atoms): 518 to 1,206 s each on 16 vCPUs (AMD EPYC, Intel Xeon)."]}